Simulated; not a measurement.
{"formula": "Y6ZrO12", "space_group": "R-3", "property": "dielectric response", "method": {"name": "r²SCAN finite displacements for the vibrations and the Born charges, by forces and Berry phases, and PBEsol perturbation theory for the electronic permittivity, at 0 K, in its magnetic order and averaged over that order's domains", "program": "dft", "known_error": "In our tests on magnetic insulators, nearly all with a U, PBEsol's electronic permittivity on its own structures was typically 17% above the measured one (17 crystals, whose mean errors ran from 5 to 40%), and in CrN, where it stood in as it does here, both permittivities were about 35% above those of one measured film."}, "notes": ["The remaining notes are on the crystal's structure and ground state.", "Where the moments lie on non-metals, the gap in r²SCAN can be far narrower than a hybrid functional's.", "r²SCAN can choose the wrong magnetic order, or give one to a crystal that really has none."], "caution": "Some of these results are doubtful; see the notes after them.", "values": {"static_permittivity": null, "electronic_permittivity": null, "ionic_permittivity": null, "refractive_index": null, "principal_refractive_indices": null, "birefringence": null, "reflectance_below_the_gap": null, "electronic_polarisability_Å3_per_formula_unit": null, "static_permittivity_tensor": null, "electronic_permittivity_tensor": null, "born_charges_e": null, "infrared_active_frequencies_cm-1": null, "permittivity_that_each_adds": null, "other_optical_frequencies_cm-1": null, "highest_polar_longitudinal_frequency_cm-1": null}, "structure": {"cell": {"a": 9.9, "c": 9.264}, "sites": [["Y", "18f", 0.0592, 0.265, 0.655], ["Zr", "3a", 0, 0, 0], ["O", "18f", 0.0404, 0.204, 0.8918], ["O", "18f", 0.0482, 0.2269, 0.3976]], "relaxed_in": "r²SCAN", "starting_structure": "a calculated one from the Alexandria database"}, "ground_state": {"method": "r²SCAN", "program": "dft", "energy_above_hull_meV_per_atom": 78, "magnetic_order": "antiferromagnetic", "kind_of_order_is_decided_in_this_method": false}, "notes_on_the_results": {"notes": ["Perturbation theory here doesn't take r²SCAN with spin, so the electronic permittivity is PBEsol's, on the same structure. HSE06 gave no electronic permittivity. The response to a field didn't converge with the k-points of our usual mesh, and no finer one was run. So PBEsol stood in for HSE06. In our tests PBEsol+U's value was 8 to 34% above HSE06's in seven magnets, and 81% in one with a narrow gap, so it doesn't compare well with another crystal's in HSE06.", "The numbers that follow are only as calculated, and are too unsure to count as results. In PBEsol the least direct gap is only 0.30 eV, just under our limit of 0.3 eV, below which the response to a field may not be converged.", "Electronic permittivity ε∞, with the ions held: 12.24 in the plane of a and b and 11.27 along c, with a mean of 11.92. Well below the gap and above the vibrations, the mean gives a refractive index of 3.453, and the birefringence is 0.142, with the lower index for a field along c.", "Born charges in e, as means over directions: Y +3.76 (principal values +2.48, +4.00 and +4.81), Zr +5.30 (principal values +3.88, +6.01 and +6.01), O1 −2.55 (principal values −3.30, −2.41 and −1.93), O2 −2.10 (principal values −3.13, −1.99 and −1.17).", "Static permittivity, with the ions free and the cell held: 24.5 in the plane of a and b and 21.3 along c, with a mean of 23.4. Of the 11.5 that the ions add to the mean permittivity, 2.88 comes from the vibration at 300 cm⁻¹ (kinetic energy 67% O, 21% Zr and 11% Y), 2.06 from that at 341 cm⁻¹ (85% O and 14% Y) and 1.66 from that at 261 cm⁻¹ (74% O and 26% Y). The lowest vibration that adds 0.1 or more is at 146 cm⁻¹ (78% Y, 12% O and 11% Zr), and adds 0.20. The polar vibrations' mean frequency, weighted by what each adds and taken over inverse squares, is 276 cm⁻¹.", "Optical vibrations at Γ, without the longitudinal shift, run from 145 to 696 cm⁻¹, and number 54. The lowest optical vibration's kinetic energy is 76% Y and 19% Zr, and the highest one's 99% O. With the field that a long polar wave brings, the polar vibrations reach 558 cm⁻¹ at most, so the highest frequency is still the 696 of one that isn't polar.", "A comparison in PBEsol, on the crystal relaxed again, gave no result. In PBEsol the crystal has no gap, so it screens a steady field completely. That relaxation, and any run in PBEsol with phonons or Berry phases, count in this record's times, but not in its values.", "The remaining notes are on the crystal's structure and ground state.", "The magnetic order is undecided, since the lowest states are too close to rank with confidence.", "In its magnetic order, a distortion strains the crystal by up to 2.0% and shifts atoms by up to 0.10 Å, which is averaged out in the structure that is given."]}, "run_times": {"this_property": ["r²SCAN finite-difference Γ-point phonons with their ground state (38 atoms, 84 k-points, spin-polarised): 4.7 h on 16 vCPUs (AMD EPYC).", "r²SCAN single point with Berry-phase polarisation, 58 runs (38 atoms, 108 k-points, spin-polarised): 7.3 to 20 min each on 16 vCPUs (AMD EPYC), summing to 10 h.", "HSE06 single point (38 atoms, 18 k-points, spin-polarised): 1.9 min on 16 vCPUs (AMD EPYC).", "HSE06 DFPT permittivity and Born charges with their ground state (38 atoms, 18 k-points, spin-polarised): 2.1 h on 32 vCPUs (AMD EPYC).", "PBEsol single point, 3 runs (38 atoms, spin-polarised): from 17 s (24 k-points) to 82 s (196 k-points) on 16 vCPUs (AMD EPYC), summing to 2.2 min.", "PBEsol single point with band energies, 4 runs (38 atoms, spin-polarised): from 40 s (84 k-points, bands at 15 k-points) to 3.0 min (196 k-points, bands at 248 k-points) on 16 vCPUs (AMD EPYC), summing to 6.7 min.", "PBEsol DFPT permittivity and Born charges with their ground state (38 atoms, 84 k-points, 720-point k-mesh for the field's response in a reduced basis, spin-polarised): 42 min on 32 vCPUs (Intel Xeon).", "PBEsol relaxation, 2 runs (38 atoms, spin-polarised): 49 s (100 k-points, 2 steps) and 81 s (40 k-points, 10 steps) on 16 vCPUs (AMD EPYC).", "Together these used 336 vCPU-hours."]}}